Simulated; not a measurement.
{"formula": "NaAuO", "space_group": "I4/mmm", "property": "refractive index and optical absorption", "method": {"name": "r²SCAN with spin–orbit coupling, by independent particles, with the shift that would give HSE06's gap without the coupling, and without excitons, local fields or phonons", "program": "dft", "known_error": "In our tests it missed 15 measured gaps of compounds of Tl, Pb or Bi by 0.4 eV on average, mostly too low, and eight refractive indices were 4% too high."}, "notes": ["Each transition is smeared by 0.1 eV, which limits how well an onset is placed.", "The onsets share the error of HSE06's gap. In our tests on 150 semiconductors to which it gave 1 to 4 eV, HSE06 missed the measured gap by 0.3 eV on average, and was up to about 1 eV too narrow in ionic ones.", "The remaining notes are on the crystal's structure and ground state.", "In our tests on compounds of Rh, Ir, Pd, Pt or Au with oxygen or a halogen, the gap in r²SCAN was typically 30 to 50% narrower than HSE06's, which may itself be too wide.", "With spin–orbit coupling a gap in r²SCAN is usually too narrow, so it needn't be nearer the real one than the gap without."], "values": {"refractive_index_at_long_wavelengths": 2.25, "electronic_permittivity": 5.04, "refractive_index_at_589_nm": 2.43, "refractive_index_at_589_nm_by_polarisation": {"across c": 2.52, "along c": 2.24}, "birefringence_at_long_wavelengths": 0.183, "birefringence_at_589_nm": 0.276, "abbe_number": null, "onset_of_direct_absorption_at_1_per_μm_eV": 2.41, "onset_above_band_gap_eV": 0.48, "onset_of_direct_absorption_at_10_per_μm_eV": 3.13, "direct_absorption_at_589_nm_per_μm": 0, "efficiency_of_an_ideal_solar_cell_0.5_μm_thick_by_direct_absorption_percent": 10.6}, "structure": {"cell": {"a": 9.278, "c": 4.697}, "sites": [["Na", "8i", 0.3297, 0, 0], ["Au", "8h", 0.3383, 0.3383, 0], ["O", "8j", 0.1891, 0.5, 0]], "relaxed_in": "r²SCAN", "starting_structure": "a calculated one, made by putting other elements into a structure from the Materials Project or the Crystallography Open Database and relaxing it with the learned potential PET-OMat"}, "ground_state": {"method": "r²SCAN", "program": "dft", "energy_above_hull_meV_per_atom": 3, "magnetic_order": "none"}, "notes_on_the_results": {"notes": ["Every transition is moved up by 0.71 eV, which without the coupling would make the least direct gap 2.72 eV, as in HSE06. The coupling narrows r²SCAN's least direct gap by 0.33 eV, to 1.69 eV, which the shift makes 2.40 eV. It narrows r²SCAN's band gap by 0.15 eV, and the same change turns the 2.08 eV in HSE06 into 1.93 eV.", "Some polarisation reaches 1 per μm at 2.40 eV, and at 3.16 eV all of them do, a spread of 0.76 eV. By axis, it is first reached at 2.40 eV across c and 3.16 eV along c.", "Up to 9 eV, the mean ε₂, smoothed by 0.1 eV, has a peak of 6.7 at 4.6 eV.", "The mean index rises by 0.2093 from 656 to 486 nm, for an Abbe number of 6.8, which doesn't count, since the crystal absorbs at or near those wavelengths.", "Sunlight (AM1.5G) offers 16.2 mA/cm² above the band gap of 1.93 eV, of which a film 500 nm thick on a mirror, with no reflection at its front, absorbs 7.1 by direct transitions. With only the radiative loss of a perfect absorber with that gap, a film's efficiency would be 10.6%. With so indirect a gap a real film also absorbs with a phonon's help, as silicon does, and could be far more efficient.", "Without the coupling, by the same functional and shift, absorption would reach 1 per μm at 2.72 eV, which is 0.64 eV above its band gap of 2.08 eV; the spread between polarisations would be 0.65 eV; the index at 589 nm would be 2.36; a film's efficiency would be 6.0%."]}, "run_times": {"this_property": ["HSE06 single point with band energies (12 atoms, 45 k-points, bands at 6 k-points): 15 s on 16 vCPUs (Intel Xeon).", "r²SCAN+SOC single point with band energies (12 atoms, 45 k-points, with a search for the band edges over many further k-points): 8 s on 16 vCPUs (Intel Xeon).", "r²SCAN+SOC single point with independent-particle optics (12 atoms, 192 k-points, 12,288-point k-mesh for the optics, 220 bands): 30 min on 16 vCPUs (Intel Xeon).", "r²SCAN single point with independent-particle optics (12 atoms, 192 k-points, 12,288-point k-mesh for the optics, 110 bands): 2.7 min on 16 vCPUs (Intel Xeon).", "r²SCAN single point with independent-particle optics (12 atoms, 81 k-points, 110 bands, k·p interpolation between the k-points): 96 s on 4 vCPUs (Intel Xeon).", "Together these used 8.9 vCPU-hours."]}}